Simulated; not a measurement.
{"formula": "YInSn2", "space_group": "I4/mmm", "property": "Bader charges", "method": {"name": "r²SCAN, with Bader's analysis of the density", "program": "our DFT code", "known_error": "In our tests on over 100 crystals, our DFT code's and VASP's mean charges of an element differed by 0.01 e in the median, and by about 0.3 e at most, in perchlorates, where our DFT code's match a calculation with all the electrons."}, "notes": ["A Bader charge is not an oxidation state: in a salt it's usually smaller, and in an alloy it also counts how the atoms share the space.", "Our own script averages the atoms' charges, and gives any maximum of the density on a bond between two like atoms of a non-metal or metalloid to those atoms.", "Electrons between the atoms, as in an electride, count as an atom's unless the density has a maximum there.", "The values leave out spin–orbit coupling.", "The remaining notes are on the crystal's structure and ground state.", "r²SCAN puts grey tin, the reference for Sn, about 0.1 eV per atom too far below white tin, the metal (against the real difference in Mehl et al., arXiv:2010.07168). So a metal's formation energy can be about 0.1 eV too high for each Sn atom, as our fit to measured intermetallics also finds, with a wide scatter. That changes its energy above the hull only where elemental Sn is a competing phase."], "caution": "The crystal's structure or ground state is in some doubt; see the notes after the results.", "values": {"mean_charges_e": {"Y": 1.49, "In": -0.28, "Sn": -0.61}, "mean_basin_volumes_Å3": {"Y": 17.3, "In": 25.9, "Sn": 29.2}}, "structure": {"cell": {"a": 4.547, "c": 9.834}, "sites": [["Y", "2a", 0, 0, 0], ["In", "2b", 0, 0, 0.5], ["Sn", "4d", 0, 0.5, 0.25]], "relaxed_in": "r²SCAN", "starting_structure": "a calculated one from the Alexandria database"}, "ground_state": {"method": "r²SCAN", "program": "our DFT code", "energy_above_hull_meV_per_atom": 51, "magnetic_order": "none"}, "notes_on_the_results": {"notes": ["The remaining notes are on the crystal's structure and ground state.", "Another structure of this formula, one from Alexandria in space group P4/mmm, lies 14 meV per atom below the crystal."]}, "run_times": {"this_property": ["Our DFT code, r²SCAN single point with Bader charges (4 atoms, 2,025 k-points): 13 s on 4 vCPUs (AMD EPYC)."]}}